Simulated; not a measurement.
{"formula": "SrGaAsO", "space_group": "P6_3mc", "property": "band gap", "method": {"name": "HSE06, without phonons or spin–orbit coupling, but for the values that name the coupling", "program": "dft", "known_error": "In our tests on 150 semiconductors to which it gave 1 to 4 eV, HSE06 missed the measured gap by 0.3 eV on average, and was up to about 1 eV too narrow in ionic ones."}, "notes": ["In our tests on 16 gaps under 4 eV, HSE06 with the coupling was 0.2 eV narrower than measured on average, and it can be 1 eV narrower in an ionic crystal."], "values": {"band_gap_eV": 2.15, "gap_type": "direct", "valence_top_at": "Γ", "conduction_bottom_at": "Γ", "least_direct_gap_eV": 2.15, "band_gap_with_spin_orbit_eV": 2.05}, "structure": {"cell": {"a": 4.024, "c": 11.828}, "sites": [["Sr", "2b", "1/3", "2/3", 0], ["Ga", "2a", 0, 0, 0.2206], ["As", "2b", "1/3", "2/3", 0.2951], ["O", "2a", 0, 0, 0.0636]], "relaxed_in": "r²SCAN", "starting_structure": "a calculated one from the Alexandria database"}, "ground_state": {"method": "r²SCAN", "program": "dft", "energy_above_hull_meV_per_atom": 0, "band_gap_eV": 1.78, "magnetic_order": "none"}, "notes_on_the_results": {"notes": ["The gap with spin–orbit coupling is HSE06's, less the 0.10 eV that the coupling takes from the gap in r²SCAN on this structure."]}, "run_times": {"this_property": ["HSE06 single point (8 atoms, 72 k-points): 13 s on 16 vCPUs (AMD EPYC).", "r²SCAN+SOC single point with band energies (8 atoms, 72 k-points, with a search for the band edges over many further k-points): 13 s on 16 vCPUs (AMD EPYC).", "Together these used 6.9 vCPU-minutes.", "Of these, the runs added for a study of the band edges with spin–orbit coupling (methods run: r²SCAN+SOC) used 3.5 vCPU-minutes.", "A calculation may also rest on runs that weren't added for it."]}}